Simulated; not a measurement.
{"formula": "BaF3", "space_group": "Pmmn", "property": "magnetic ground state among collinear orders", "method": {"name": "r²SCAN", "program": "dft", "known_error": "On insulators without a U in our tests, it told rightly whether a magnet has a net moment or is an antiferromagnet in 124 of 135, missed measured ordered moments by 0.4 μB on average, and gave an order to 9 of 22 that really have none. Its competing phases and elements may have used one too. Put on one zero, their energies agreed within 0.13 meV per atom in nine of ten, but about one magnetic run in fifty ended in another state."}, "notes": ["The moments are spins alone, and a site's is that within a sphere whose radius is about 0.4 of its atom's shortest bond.", "A label such as F2 counts that element's sites, in the structure's order.", "Where the moments lie on non-metals, the gap in r²SCAN can be far narrower than a hybrid functional's."], "caution": "Some of these results are doubtful; see the notes after them.", "values": {"magnetic_order": "antiferromagnetic", "kind_of_order_is_decided_in_this_method": true, "net_moment_μB_per_formula_unit": 0.0, "site_moments_μB": {"F2": [0.46, -0.46]}, "list_of_orders": [{"order": "spins opposed in all of the F2–F2 pairs at 2.67 Å, half at 2.82 Å, all at 4.48 Å, half at 5.31 Å and all at 6.48 Å", "energy_meV_per_magnetic_atom": -14.0}, {"order": "the ground state's order (spins opposed in all of the F2–F2 pairs at 2.67 Å, half at 2.82 Å, all at 4.48 Å, half at 5.31 Å and none at 6.48 Å)", "energy_meV_per_magnetic_atom": -14.0}, {"order": "spins opposed in all of the F2–F2 pairs at 2.67 Å, half at 2.82 Å, none at 4.48 Å, half at 5.31 Å and all at 6.48 Å", "energy_meV_per_magnetic_atom": -14.0}, {"order": "parallel spins", "energy_meV_per_magnetic_atom": 0}]}, "structure": {"origin_choice": 2, "cell": {"a": 4.476, "b": 4.6, "c": 6.48}, "sites": [["Ba", "2a", 0.25, 0.25, 0.219], ["F", "2b", 0.25, 0.75, 0.0276], ["F", "4e", 0.25, 0.0398, 0.6299]], "relaxed_in": "r²SCAN", "starting_structure": "a calculated one from the Alexandria database"}, "ground_state": {"method": "r²SCAN", "program": "dft", "energy_above_hull_meV_per_atom": 13}, "notes_on_the_results": {"notes": ["By their coarse meshes of k-points, the list's energies can be several meV off.", "Learned potentials relaxed some other structures of this formula and put them higher, and DFT didn't calculate them, so one may still be lower.", "Spins are parallel out to 1.93 Å, and opposed in all of the F2–F2 pairs at 2.67 Å and in half at 2.82 Å. The spins form (110) layers 1.4 to 1.9 Å apart, two up and two down.", "This is the lowest state found from 29 collinear starts. The list's distances and energies, per magnetic atom, are from rougher runs with fewer k-points, on one structure close to the final one. With the two compared states relaxed and with the full k-points, this state lies 11.4 meV per magnetic atom below parallel spins. The list leaves out further states, from 0.0 up. The atoms that count as magnetic here are 2/3 of the F."]}}